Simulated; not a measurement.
{"formula": "Fe(H2PO4)2·2H2O", "space_group": "P2_1/c", "property": "band gap", "method": {"name": "HSE06, without phonons or spin–orbit coupling", "program": "dft", "known_error": "In our tests on 44 magnetic insulators of 3d metals, HSE06 missed the measured gap, mostly an edge of absorption, by 0.7 eV on average, and was usually too wide."}, "notes": ["Excitations within a partly filled d shell can absorb light far below this gap.", "The remaining notes are on the crystal's structure and ground state.", "r²SCAN+U+rVV10 can choose the wrong magnetic order, or give one to a crystal that really has none."], "values": {"band_gap_eV": 4.35, "gap_type": "direct", "valence_top_at": "Γ", "conduction_bottom_at": "Γ", "least_direct_gap_eV": 4.35, "sizes_of_the_largest_moments_within_atomic_spheres_μB": {"Fe": 3.52}}, "structure": {"cell": {"a": 5.266, "b": 9.972, "c": 8.633, "beta": 124.17}, "sites": [["Fe", "2a", 0, 0, 0], ["H", "4e", 0.1207, 0.2226, 0.5043], ["H", "4e", 0.3977, 0.5757, 0.3321], ["H", "4e", 0.4066, 0.047, 0.7247], ["H", "4e", 0.453, 0.61, 0.0989], ["P", "4e", 0.0938, 0.7157, 0.842], ["O", "4e", 0.0247, 0.17, 0.8544], ["O", "4e", 0.1338, 0.6333, 0.3689], ["O", "4e", 0.1386, 0.1675, 0.6092], ["O", "4e", 0.4064, 0.6423, 0.9762], ["O", "4e", 0.48, 0.0357, 0.2114]], "relaxed_in": "r²SCAN+U+rVV10 (U = 2.5 eV on Fe)", "starting_structure": "a calculated one from the Materials Project"}, "ground_state": {"method": "r²SCAN+U+rVV10", "program": "dft", "energy_above_hull_meV_per_atom": 0, "band_gap_eV": 3.66, "magnetic_order": "antiferromagnetic"}, "run_times": {"this_property": ["HSE06 single point with band energies (42 atoms, 20 k-points, bands at 1 k-point, spin-polarised): 5.5 min on 16 vCPUs (AMD EPYC)."]}}